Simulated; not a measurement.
{"series": "Core levels after adsorption of compounds of Hf on TiN(111), with a full layer of NH in the places of the next N", "what_changes": "the ligands", "about": "These values are gathered from the members' own records, and the series may have further members that aren't given here. A pair of members is compared in the methods that have both. The methods disagree on it if two put it in opposite orders, each by more than any stated margin, and it's otherwise too close to tell if one is within that margin. Signs are counted likewise. A percentage is null where the mean size is within the margin. Agreement between methods doesn't show that they're right.", "quantities": [{"quantity": "Hf 4f7/2 binding energy from the Fermi level, in eV", "methods_and_checks": ["Plane-wave PAW DFT in VASP 6.6.1, as the difference of total energies with and without a core hole, corrected on a surface for the hole's periodic images. Each functional takes the same structure, which r²SCAN+rVV10 in our DFT code relaxed, mostly from a learned potential's proposal. Each element's binding energies are tied to one measured line, so the functionals' agreement on their size shows little, and it's their changes between members that test them. The runs have a frozen core, and on our test molecules r²SCAN's 2p shifts of Al, Si, P and S were on average 6 to 7% larger than all-electron PySCF's, by up to 0.6 eV, and some metals' were off by as large a share or more. A small shift whose initial- and final-state parts nearly cancel can be off by a larger one. A member with unlike atoms of an element gives the sort that its note names. Unless the quantity names an element, that atom can be of another element from one member to the next, as the one that binds comes first. Outside metals each face has its own zero, its vacuum level, so a change of binding energy between faces includes that of their potentials, and spectra wouldn't show it as it stands. Members can differ in their site and coverage, and their own records have the known errors."], "members": [{"member": "HfF4", "note": "4f7/2 of Hf in HfF4, bonded to 4 F, and to 3 N of the surface; its sort is unchecked against measurements", "r²SCAN": 16.42, "RPBE": 16.1, "PBEsol": 15.98}, {"member": "HfCl4", "note": "4f7/2 of Hf in HfCl4, bonded to 4 Cl, and to 2 N of the surface; its sort is unchecked against measurements", "r²SCAN": 16.65, "RPBE": 16.37, "PBEsol": 16.25}, {"member": "HfBr4", "note": "4f7/2 of Hf in HfBr4, bonded to 4 Br, and to 3 N of the surface; its sort is unchecked against measurements", "r²SCAN": 16.66, "RPBE": 16.37, "PBEsol": 16.27}, {"member": "HfI4", "note": "4f7/2 of Hf in HfI4, bonded to 4 I, and to 3 N of the surface; its sort is unchecked against measurements", "r²SCAN": 16.57, "RPBE": 16.29, "PBEsol": 16.21}, {"member": "Hf(OMe)4", "note": "4f7/2 of Hf in Hf(OMe)4, bonded to 4 O, and to 3 N of the surface; its sort is unchecked against measurements", "r²SCAN": 15.94, "RPBE": 15.66, "PBEsol": 15.54}], "agreement": {"margin": 0.1, "all methods": {"on_each_member's_sign": {"agree": 5, "disagree": 0}, "on_each_pair's_order": {"agree": 7, "disagree": 0, "too_close_to_tell": 3}}, "RPBE against r²SCAN": {"on_each_member's_sign": {"agree": 5, "disagree": 0}, "on_each_pair's_order": {"agree": 7, "disagree": 0, "too_close_to_tell": 3}, "mean_difference": -0.29, "mean_absolute_difference_as_percent_of_the_mean_size": 1.8, "mean_absolute_difference_in_changes_between_members_as_percent_of_their_mean_size": 5.4}, "PBEsol against r²SCAN": {"on_each_member's_sign": {"agree": 5, "disagree": 0}, "on_each_pair's_order": {"agree": 7, "disagree": 0, "too_close_to_tell": 3}, "mean_difference": -0.398, "mean_absolute_difference_as_percent_of_the_mean_size": 2.4, "mean_absolute_difference_in_changes_between_members_as_percent_of_their_mean_size": 10.2}}}, {"quantity": "shift of the named atom's line from the free molecule's, in eV", "methods_and_checks": ["Plane-wave PAW DFT in VASP 6.6.1, as the difference of total energies with and without a core hole, corrected on a surface for the hole's periodic images. Each functional takes the same structure, which r²SCAN+rVV10 in our DFT code relaxed, mostly from a learned potential's proposal. Each element's binding energies are tied to one measured line, so the functionals' agreement on their size shows little, and it's their changes between members that test them. The runs have a frozen core, and on our test molecules r²SCAN's 2p shifts of Al, Si, P and S were on average 6 to 7% larger than all-electron PySCF's, by up to 0.6 eV, and some metals' were off by as large a share or more. A small shift whose initial- and final-state parts nearly cancel can be off by a larger one. A member with unlike atoms of an element gives the sort that its note names. Unless the quantity names an element, that atom can be of another element from one member to the next, as the one that binds comes first. Outside metals each face has its own zero, its vacuum level, so a change of binding energy between faces includes that of their potentials, and spectra wouldn't show it as it stands. Members can differ in their site and coverage, and their own records have the known errors."], "members": [{"member": "HfF4", "note": "4f7/2 of Hf in HfF4, bonded to 4 F, and to 3 N of the surface; counted from free HfF4's Hf bonded to 4 F; its sort is unchecked against measurements", "r²SCAN": -6.36, "RPBE": -6.32, "PBEsol": -6.34}, {"member": "HfCl4", "note": "4f7/2 of Hf in HfCl4, bonded to 4 Cl, and to 2 N of the surface; counted from free HfCl4's Hf bonded to 4 Cl; its sort is unchecked against measurements", "r²SCAN": -5.18, "RPBE": -5.16, "PBEsol": -5.1}, {"member": "HfBr4", "note": "4f7/2 of Hf in HfBr4, bonded to 4 Br, and to 3 N of the surface; counted from free HfBr4's Hf bonded to 4 Br; its sort is unchecked against measurements", "r²SCAN": -4.78, "RPBE": -4.72, "PBEsol": -4.68}, {"member": "HfI4", "note": "4f7/2 of Hf in HfI4, bonded to 4 I, and to 3 N of the surface; counted from free HfI4's Hf bonded to 4 I; its sort is unchecked against measurements", "r²SCAN": -4.29, "RPBE": -4.24, "PBEsol": -4.21}, {"member": "Hf(OMe)4", "note": "4f7/2 of Hf in Hf(OMe)4, bonded to 4 O, and to 3 N of the surface; counted from free Hf(OMe)4's Hf bonded to 4 O; its sort is unchecked against measurements", "r²SCAN": -3.16, "RPBE": -3.2, "PBEsol": -3.12}], "agreement": {"margin": 0.1, "all methods": {"on_each_member's_sign": {"agree": 5, "disagree": 0}, "on_each_pair's_order": {"agree": 10, "disagree": 0}}, "RPBE against r²SCAN": {"on_each_member's_sign": {"agree": 5, "disagree": 0}, "on_each_pair's_order": {"agree": 10, "disagree": 0}, "mean_difference": 0.026, "mean_absolute_difference_as_percent_of_the_mean_size": 0.9, "mean_absolute_difference_in_changes_between_members_as_percent_of_their_mean_size": 3.2}, "PBEsol against r²SCAN": {"on_each_member's_sign": {"agree": 5, "disagree": 0}, "on_each_pair's_order": {"agree": 10, "disagree": 0}, "mean_difference": 0.064, "mean_absolute_difference_as_percent_of_the_mean_size": 1.3, "mean_absolute_difference_in_changes_between_members_as_percent_of_their_mean_size": 2.7}}}, {"quantity": "shift from the substrate's own line, of a surface atom that the species has changed, in eV", "methods_and_checks": ["Plane-wave PAW DFT in VASP 6.6.1, as the difference of total energies with and without a core hole, corrected on a surface for the hole's periodic images. Each functional takes the same structure, which r²SCAN+rVV10 in our DFT code relaxed, mostly from a learned potential's proposal. Each element's binding energies are tied to one measured line, so the functionals' agreement on their size shows little, and it's their changes between members that test them. The runs have a frozen core, and on our test molecules r²SCAN's 2p shifts of Al, Si, P and S were on average 6 to 7% larger than all-electron PySCF's, by up to 0.6 eV, and some metals' were off by as large a share or more. A small shift whose initial- and final-state parts nearly cancel can be off by a larger one. A member with unlike atoms of an element gives the sort that its note names. Unless the quantity names an element, that atom can be of another element from one member to the next, as the one that binds comes first. Outside metals each face has its own zero, its vacuum level, so a change of binding energy between faces includes that of their potentials, and spectra wouldn't show it as it stands. Members can differ in their site and coverage, and their own records have the known errors."], "members": [{"member": "HfF4", "note": "1s of surface N bonded to H and 3 Ti, and to Hf of the species; its sort is unchecked against measurements", "r²SCAN": -0.46, "RPBE": -0.52, "PBEsol": -0.56}, {"member": "HfCl4", "note": "1s of surface N bonded to H and 3 Ti, and to Hf of the species; its sort is unchecked against measurements", "r²SCAN": -0.29, "RPBE": -0.34, "PBEsol": -0.39}, {"member": "HfBr4", "note": "1s of surface N bonded to H and 3 Ti, and to Hf of the species; its sort is unchecked against measurements", "r²SCAN": -0.41, "RPBE": -0.45, "PBEsol": -0.49}, {"member": "HfI4", "note": "1s of surface N bonded to H and 3 Ti, and to Hf of the species; its sort is unchecked against measurements", "r²SCAN": -0.34, "RPBE": -0.38, "PBEsol": -0.42}, {"member": "Hf(OMe)4", "note": "1s of surface N bonded to H and 3 Ti, and to Hf of the species; its sort is unchecked against measurements", "r²SCAN": -0.63, "RPBE": -0.67, "PBEsol": -0.71}], "agreement": {"margin": 0.1, "all methods": {"on_each_member's_sign": {"agree": 5, "disagree": 0}, "on_each_pair's_order": {"agree": 6, "disagree": 0, "too_close_to_tell": 4}}, "RPBE against r²SCAN": {"on_each_member's_sign": {"agree": 5, "disagree": 0}, "on_each_pair's_order": {"agree": 7, "disagree": 0, "too_close_to_tell": 3}, "mean_difference": -0.046, "mean_absolute_difference_as_percent_of_the_mean_size": 10.8, "mean_absolute_difference_in_changes_between_members_as_percent_of_their_mean_size": 6.3}, "PBEsol against r²SCAN": {"on_each_member's_sign": {"agree": 5, "disagree": 0}, "on_each_pair's_order": {"agree": 6, "disagree": 0, "too_close_to_tell": 4}, "mean_difference": -0.088, "mean_absolute_difference_as_percent_of_the_mean_size": 20.7, "mean_absolute_difference_in_changes_between_members_as_percent_of_their_mean_size": 7.5}}}]}